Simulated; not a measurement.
{"series": "Loss of NMe2 from M(NMe2)3(OMe) as a radical, in the gas", "what_changes": "the central atom, M", "about": "These values are gathered from the members' own records, and the series may have further members that aren't given here. A pair of members is compared in the methods that have both. The methods disagree on it if two put it in opposite orders, each by more than any stated margin, and it's otherwise too close to tell if one is within that margin. Signs are counted likewise. A percentage is null where the mean size is within the margin. Agreement between methods doesn't show that they're right.", "quantities": [{"quantity": "the reaction's enthalpy at 298 K, in kJ/mol", "methods_and_checks": [{"for": ["Ti(NMe2)3(OMe)", "Zr(NMe2)3(OMe)", "Hf(NMe2)3(OMe)"], "about": "Single points, in Gaussian bases, on PBE0-D3(BJ) structures, with shared vibrational and spin–orbit terms. CCSD(T) is in a triple-zeta basis, with MP2's correction to quadruple zeta. A member may never have been made. The check that follows covers only the members that are marked as within it. On 30 measured transition metals' bond enthalpies (nearly all to F, Cl or methyl, and none of them to Zr or Hf), ωB97M-V is off by a mean of 18 kJ/mol (4.8%), and passes the marks that were set beforehand."}, {"for": ["Si(NMe2)3(OMe)"], "about": "Single points, in Gaussian bases, on PBE0-D3(BJ) structures, with shared vibrational and spin–orbit terms. CCSD(T) is in a triple-zeta basis, with MP2's correction to quadruple zeta. A member may never have been made. The check that follows covers only the members that are marked as within it. On 36 measured main-group bond enthalpies (nearly all to H, halogens or alkyls, and none of them to Ga or In), ωB97M-V is off by a mean of 10 kJ/mol (3.1%), and passes the marks that were set beforehand."}], "members": [{"member": "Ti(NMe2)3(OMe)", "note": "ωB97M-V's reaction energy is 33 kJ/mol below CCSD(T)'s 349 (both electronic), so the main value is unsure.", "ωB97M-V": 305.6, "PBE0-D3(BJ)": 305.9, "r²SCAN-D4": 316.5, "ωB97M(2)": 331.0, "CCSD(T)": 338.6}, {"member": "Zr(NMe2)3(OMe)", "ωB97M-V": 364.6, "PBE0-D3(BJ)": 348.0, "r²SCAN-D4": 337.7, "ωB97M(2)": 367.7, "CCSD(T)": 368.0}, {"member": "Hf(NMe2)3(OMe)", "ωB97M-V": 389.3, "PBE0-D3(BJ)": 369.7, "r²SCAN-D4": 360.5, "ωB97M(2)": 393.4, "CCSD(T)": 392.6}, {"member": "Si(NMe2)3(OMe)", "ωB97M-V": 428.2, "PBE0-D3(BJ)": 396.4, "r²SCAN-D4": 379.7, "ωB97M(2)": 425.7, "CCSD(T)": 423.2}], "agreement": {"margin": 4.0, "all methods": {"on_each_member's_sign": {"agree": 4, "disagree": 0}, "on_each_pair's_order": {"agree": 6, "disagree": 0}}, "PBE0-D3(BJ) against ωB97M-V": {"on_each_member's_sign": {"agree": 4, "disagree": 0}, "on_each_pair's_order": {"agree": 6, "disagree": 0}, "mean_difference": -16.9, "mean_absolute_difference_as_percent_of_the_mean_size": 4.6, "mean_absolute_difference_in_changes_between_members_as_percent_of_their_mean_size": 25.3}, "r²SCAN-D4 against ωB97M-V": {"on_each_member's_sign": {"agree": 4, "disagree": 0}, "on_each_pair's_order": {"agree": 6, "disagree": 0}, "mean_difference": -23.3, "mean_absolute_difference_as_percent_of_the_mean_size": 7.7, "mean_absolute_difference_in_changes_between_members_as_percent_of_their_mean_size": 45.9}, "ωB97M(2) against ωB97M-V": {"on_each_member's_sign": {"agree": 4, "disagree": 0}, "on_each_pair's_order": {"agree": 6, "disagree": 0}, "mean_difference": 7.52, "mean_absolute_difference_as_percent_of_the_mean_size": 2.4, "mean_absolute_difference_in_changes_between_members_as_percent_of_their_mean_size": 21.6}, "CCSD(T) against ωB97M-V": {"on_each_member's_sign": {"agree": 4, "disagree": 0}, "on_each_pair's_order": {"agree": 6, "disagree": 0}, "mean_difference": 8.67, "mean_absolute_difference_as_percent_of_the_mean_size": 3.0, "mean_absolute_difference_in_changes_between_members_as_percent_of_their_mean_size": 29.1}}}, {"quantity": "the length of the bond that breaks, in Å", "methods_and_checks": ["Relaxed in PBE0-D3(BJ), in the DFT code. On 33 measured gas-phase bond lengths, PBE0-D3(BJ) is off by a mean of 0.009 Å (0.5%), and passes the marks that were set beforehand."], "members": [{"member": "Ti(NMe2)3(OMe)", "PBE0-D3(BJ)": 1.897}, {"member": "Zr(NMe2)3(OMe)", "PBE0-D3(BJ)": 2.046}, {"member": "Hf(NMe2)3(OMe)", "PBE0-D3(BJ)": 2.032}, {"member": "Si(NMe2)3(OMe)", "PBE0-D3(BJ)": 1.715}]}]}